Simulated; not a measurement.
{"title": "On bare anatase TiO₂(101), SiF₄ converts the oxide: one Ti atom leaves with F ligands, and the rest of the reagent stays", "sort": "conversion", "process": "A model of a step in thermal atomic layer etching. Materials and reagents are varied systematically, so this pair needn't be a known or workable etch.", "surface": "bare anatase TiO₂(101). The reacting atom is one of the top Ti atoms, chosen for its low coordination. It starts with 5 O as neighbours.", "notation": "Each energy is that of its equation's right side less the left, so it's negative where energy is released. What isn't in square brackets is a gas.", "series": [{"series": "On oxides, SiF₄ converts the oxide: a metal atom leaves with F ligands, and the rest of the reagent stays", "what_changes": "the surface", "here": "bare anatase TiO₂(101)"}, {"series": "On bare anatase TiO₂(101), a reagent converts the oxide: one Ti atom leaves with F ligands, and the rest of the reagent stays", "what_changes": "the reagent", "here": "SiF₄"}], "method": {"slab": "The slab was cut from the bulk crystal, with 4 corrugated layers, of which the lowest is held. Its back is bare and relaxed. For this record DFT relaxed all but the 48 held atoms of the slab's 192 (Ti₆₄O₁₂₈), in a periodic cell of 12.73 by 12.73 Å at 107° (1.55 nm²) that is 32.5 Å high.", "dft": "Plane-wave PAW DFT in our DFT code, with a cutoff of 570 eV (around which the plane waves fade out), the Γ point alone, Gaussian smearing of 0.02 eV and a dipole correction. Each gas is one molecule in a box, at the same cutoff. Structures were converged on r²SCAN+rVV10's own forces, to 0.03 eV/Å unless a doubt says otherwise, by our optimiser, in which a learned potential only chooses the next point. Each energy is then a single point with a search for lower electronic states, magnetic ones included. The values in HSE06-D3(BJ), rev-vdW-DF2, RPBE and ωB97M-V are such single points on r²SCAN+rVV10's structures, and not those methods' own minima or saddles. RPBE has no dispersion term, so can put a state that dispersion binds, as it does a large adsorbed molecule, far too high.", "search": "Each changed surface was searched with the potential PET-MAD-S 1.6, learned from r²SCAN without spin, with D3(BJ) added, in 432 relaxations from random starts, short hot dynamics, ligands placed anew and hops of anions. Only forms in which every ligand is whole and bonded to some metal atom or the new centre, and no other metal atom has moved by over 1.6 Å, were counted. Those counts include a deeper search, from new starts and with more moves of anions, for the surface with 1 Si in place of its Ti atom. Molecules' shapes and spins were searched with the learned potential OrbMol-v2. DFT relaxed the lowest one or few of each, and its own lowest is given. A lower form may exist."}, "known_errors": ["This sort of step hasn't been checked against measurements on surfaces.", "A search with twice the effort and another seed led DFT to a form of one of the changed surfaces over 0.1 eV lower in 11 of 46 repeated cases (by up to 1.33 eV). Those repeats were made without any deeper search. On halides, slabs with 1.5 to 2.1 times the atoms changed 12 cases' energies by 0.076 eV on average (2.1% of their mean size), and by at most 0.22. VASP, on the same structures and where it found the same total moments, changed 26 cases' energies by 0.035 eV on average (1.3% of their mean size), and by at most 0.18. A finer k-mesh changed 24 cases' energies by 0.007 eV on average (0.2% of their mean size), and by at most 0.08.", "With two or more ligands on the atom, one search alone can miss a far lower form. ", "Molecules and crystals passed our check of the changes between like cases, against measured or tabulated enthalpies, which include the vibrations that these energies lack. r²SCAN+rVV10's mean errors, with their shares of the enthalpies' mean size, were 0.17 eV (5%) for 19 sublimations of halides, 0.10 eV (9%) for 13 gaseous dimers and adducts, 0.31 eV (33%) for 9 gas reactions that each exchange two to four F for Cl (half of it from InF₃ alone) and 0.33 eV (35%) for 4 reactions that form gaseous acetylacetonates. In the first two groups its values mostly lie above the enthalpies. On r²SCAN+rVV10's structures the four shares were 4, 8, 50 and 52% in HSE06-D3(BJ); 11, 10, 39 and 46% in rev-vdW-DF2; 43, 42, 41 and 53% in RPBE; 4, 5, 35 and 24% in ωB97M-V.", "Energies are electronic ones, extrapolated to no smearing, with no zero-point, thermal or entropy terms and no spin–orbit coupling. They hold for this slab and coverage, and the slab's size wasn't varied for this case.", "These are differences between minima. No barrier was calculated, nor any decomposition of the ligands, and each gas is the one written molecule, though some would condense or form larger ones.", "A conversion counts from the free reagent and the bare surface, so it includes the binding of all that stays. The merely adsorbed reagent may lie far lower, so a negative value doesn't show that the oxide is etched."], "values": [{"quantity": "energy of the conversion", "definition": "[the starting surface] + SiF₄ → [the surface with 1 Si in place of its Ti atom] + TiF₄", "eV": {"r²SCAN+rVV10": 1.32, "HSE06-D3(BJ)": 1.4, "rev-vdW-DF2": 1.02, "RPBE": 0.75, "ωB97M-V": 1.28}, "agreement": "The 4 methods with dispersion agree on the sign, and span 0.38 eV, or 29% of r²SCAN+rVV10's value. RPBE, without dispersion, has the same sign as r²SCAN+rVV10."}], "states": {"about": "All of these are r²SCAN+rVV10's, unless a key names another method. An atom's number is its place in the cell, and a bonded neighbour is any atom within about 1.3 times the sum of the covalent radii. A slab's gap and edges are those of the whole thin slab at its k-points, surface states and underside included, so they aren't the material's own. Where a molecule has no bound empty level, its LUMO is a state of its box. The dipole is the whole cell's, and is positive where its positive end is on top. Numbers differ from state to state. Positions are those of the reacting atom, its ligands and their bonded neighbours, or of the atoms around a vacancy, with the vacuum along +z.", "each": [{"state": "the starting surface", "formula": "Ti₆₄O₁₂₈", "bonded_neighbours_Å": {"Ti181": "O149 1.77, O189 1.82, O173 1.97, O175 1.97, O164 2.03"}, "bonds_that_tie_it_to_the_surface_Å": {"Ti181": [1.77, 1.82, 1.97, 1.97, 2.03]}, "bader_charges_e": {"Ti181": 2.29}, "gap_eV": {"r²SCAN+rVV10": 2.84, "HSE06-D3(BJ)": 3.98}, "band_edges_from_the_vacuum_eV": {"r²SCAN+rVV10": {"highest_filled": -7.83, "lowest_empty": -4.99}, "HSE06-D3(BJ)": {"highest_filled": -8.55, "lowest_empty": -4.58}}, "dipole_e_Å": 0.01, "positions_Å": "O149 4.03 8.75 16.42; O164 6.37 7.03 17.39; O173 4.08 6.37 18.14; O175 6.32 9.41 18.14; Ti181 4.79 8.19 17.92; O189 3.51 9.14 18.80"}, {"state": "SiF₄", "formula": "SiF₄", "bonded_neighbours_Å": {"Si1": "F4 1.56, F5 1.56, F2 1.56, F3 1.56"}, "bader_charges_e": {"Si1": 3.4, "F5": -0.85}}, {"state": "the surface with 1 Si in place of its Ti atom", "formula": "Ti₆₃SiO₁₂₈", "other_starts_relaxed_by_dft_lie_higher_by_eV": [0.02], "bonded_neighbours_Å": {"Si192": "O149 1.66, O188 1.69, O164 1.72, O173 1.83, O175 1.83, Ti157 2.76"}, "bonds_that_tie_it_to_the_surface_Å": {"Si192": [1.66, 1.69, 1.72, 1.83, 1.83]}, "bader_charges_e": {"Si192": 3.31}, "gap_eV": {"r²SCAN+rVV10": 2.78, "HSE06-D3(BJ)": 3.93}, "band_edges_from_the_vacuum_eV": {"r²SCAN+rVV10": {"highest_filled": -7.82, "lowest_empty": -5.03}, "HSE06-D3(BJ)": {"highest_filled": -8.56, "lowest_empty": -4.63}}, "dipole_e_Å": -0.04, "positions_Å": "O149 4.09 8.71 16.37; Ti157 2.63 9.78 17.41; O164 6.19 7.16 17.40; O173 4.06 6.51 18.00; O175 6.18 9.39 18.00; O188 3.70 9.00 18.67; Si192 4.84 8.16 17.75"}, {"state": "TiF₄", "formula": "TiF₄", "bonded_neighbours_Å": {"Ti1": "F4 1.75, F5 1.75, F3 1.75, F2 1.75"}, "bader_charges_e": {"Ti1": 2.42, "F2": -0.61, "F3": -0.61, "F4": -0.61, "F5": -0.61}, "homo_lumo_gap_eV": {"r²SCAN+rVV10": 6.94, "HSE06-D3(BJ)": 8.61}, "positions_Å": "Ti1 8.33 8.39 7.97; F2 8.55 6.69 8.29; F3 8.80 9.32 9.37; F4 6.65 8.70 7.60; F5 9.32 8.85 6.60"}]}, "run_times": ["r²SCAN+rVV10 relaxation in our DFT code, with the learned potential PET-MAD choosing the steps, 3 runs (192 atoms): 134 to 287 s each on 16 vCPUs (AMD EPYC, Intel Xeon).", "r²SCAN+rVV10 single point in our DFT code, with a search for lower electronic states, 3 runs (192 atoms): 217 to 296 s each on 16 vCPUs (AMD EPYC, Intel Xeon).", "search for low forms with the learned potential PET-MAD and D3(BJ), 4 runs (192 to 195 atoms): 3,041 to 8,271 s each on 16 vCPUs (AMD EPYC, Intel Xeon).", "search for low forms with the learned potential PET-MAD and D3(BJ) (192 atoms): 4,160 s on 32 vCPUs (AMD EPYC).", "rev-vdW-DF2 single point in our DFT code, with a search for lower electronic states, 2 runs (192 atoms): 169 to 201 s each on 16 vCPUs (AMD EPYC).", "RPBE single point in our DFT code, with a search for lower electronic states, 2 runs (192 atoms): 111 to 242 s each on 16 vCPUs (Intel Xeon).", "HSE06-D3(BJ) single point in our DFT code, with a search for lower electronic states (192 atoms): 30 s on one H200.", "ωB97M-V single point in our DFT code, with a search for lower electronic states (192 atoms): 55 s on one H200.", "search for a molecule's low forms with the learned potential OrbMol-v2, 2 runs (5 atoms): 13 to 18 s each on 8 vCPUs (AMD EPYC, Intel Xeon).", "r²SCAN+rVV10 relaxation of a molecule in our DFT code, with the learned potential OrbMol-v2 choosing the steps, 2 runs (5 atoms): 15 to 35 s each on 16 vCPUs (AMD EPYC).", "r²SCAN+rVV10 single point of a molecule in our DFT code, with a search for lower electronic states, 2 runs (5 atoms): 31 to 60 s each on 8 vCPUs (AMD EPYC).", "rev-vdW-DF2 single point of a molecule in our DFT code, with a search for lower electronic states, 2 runs (5 atoms): 24 to 32 s each on 8 vCPUs (AMD EPYC).", "RPBE single point of a molecule in our DFT code, with a search for lower electronic states, 2 runs (5 atoms): 10 to 19 s each on 8 vCPUs (AMD EPYC).", "HSE06-D3(BJ) single point of a molecule in our DFT code, with a search for lower electronic states (5 atoms): 26 s on 8 vCPUs (AMD EPYC).", "ωB97M-V single point of a molecule in our DFT code, with a search for lower electronic states (5 atoms): 57 s on 8 vCPUs (AMD EPYC).", "HSE06-D3(BJ) single point in our DFT code, with a search for lower electronic states (192 atoms): 1,101 s on 16 vCPUs (Intel Xeon).", "a run of our DFT code that needed more memory (192 atoms): 2,074 s on 16 vCPUs (Intel Xeon).", "ωB97M-V single point in our DFT code, with a search for lower electronic states (192 atoms): 2,277 s on 32 vCPUs (Intel Xeon).", "HSE06-D3(BJ) single point of a molecule in our DFT code, with a search for lower electronic states (5 atoms): 11 s on one H200.", "ωB97M-V single point of a molecule in our DFT code, with a search for lower electronic states (5 atoms): 10 s on one H200."]}